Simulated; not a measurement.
{"formula": "PbCrO4", "space_group": "P2_1/c", "property": "the elastic constants, and the bulk, shear and Young's moduli", "method": {"name": "small strains, starting from the crystal as relaxed in BEEF-vdW", "program": "VASP 6.6.1", "run_in": "BEEF-vdW", "as_run": ["VASP strained the relaxed crystal, in BEEF-vdW."], "by_quantity": ["bulk modulus: BEEF-vdW, Hill's mean"], "in_general": "The cell is strained slightly along each independent direction, its atoms are relaxed, and the elastic constants are read from the stresses, in the ground state's own method and magnetic order. The moduli are Hill's means for a dense polycrystal at 0 K. They say how a perfect crystal gives at first, and nothing of when it yields or breaks. Our DFT code, VASP or ABINIT gives the forces and stresses, and our own scripts fit the constants to them. Outside our DFT code they also relax the atoms, and they correct VASP's stress for its cutoff."}, "notes": ["VASP strained the relaxed crystal, in BEEF-vdW."], "caution": "Some of these results are doubtful; see the notes after them.", "structure": {"cell": {"a": 6.998, "b": 7.715, "c": 8.901, "beta": 126.72}, "sites": [["Pb", "4e", 0.1903, 0.1292, 0.2833], ["Cr", "4e", 0.3171, 0.6648, 0.202], ["O", "4e", 0.1515, 0.6558, 0.625], ["O", "4e", 0.1838, 0.5186, 0.2461], ["O", "4e", 0.3489, 0.5936, 0.0399], ["O", "4e", 0.4104, 0.2069, 0.1118]], "relaxed_in": "BEEF-vdW", "starting_structure": "a measured one from the Crystallography Open Database"}, "values": {"bulk_modulus_in_GPa": 26, "shear_modulus_in_GPa": 15, "Young's_modulus_in_GPa": 37}, "notes_on_the_results": {"notes": ["Elastic constants in GPa (atoms relaxed under strains of about 1%, x along a and y in the plane of a and b): C₁₁ = 75.7, C₁₂ = 4.5, C₁₃ = 18.3, C₂₂ = 34.4, C₂₃ = 25.3, C₃₃ = 44.8, C₄₄ = 21.2, C₅₅ = 12.6, C₆₆ = 15.6, C₁₅ = 0.8, C₂₅ = −4.8, C₃₅ = −2.5, C₄₆ = −5.6.", "A polycrystal, by Hill's mean: bulk modulus 26.2 GPa, shear modulus 14.7 GPa, Young's modulus 37.2 GPa, Poisson's ratio 0.26. The crystal is so anisotropic that the mean is only a rough guide, since Reuss's and Voigt's bounds put the shear modulus between 12.4 and 17.0 GPa."]}, "run_times": {"this_calculation": ["The learned potential PET-OMat, finite-difference Hessian to precondition DFT's relaxation, 9 runs (24 atoms): 10 to 13 s each on 4 vCPUs, summing to 1.8 min.", "VASP, BEEF-vdW relaxation in a fixed cell for the elastic constants, 9 runs (24 atoms, 48 k-points): from 7.2 min (2 steps) to 44 min (7 steps) on 32 vCPUs, summing to 2.9 h.", "Together these used 93 vCPU-hours."]}}